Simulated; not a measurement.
{"formula": "CaPdBi", "space_group": "Pnma", "property": "orbital make-up of the electronic states", "method": {"name": "r²SCAN, with Löwdin's projections of the states", "program": "our DFT code", "known_error": "In our tests on 61 crystals, our DFT code and VASP agreed within 0.05 eV on a centre and 1 point on a share nine times in ten, but another choice of orbitals often changes a share by 10 to 60% of itself, and typically moves a centre by 0.1 eV, or by 0.3 for an early metal's d and 0.7 for a metal's p."}, "notes": ["Our DFT code projects the states on free atoms' orbitals, made orthogonal by Löwdin's method, and our own script averages over energy, so counts and shares are approximate.", "A shell's centre is the mean energy of the middle 80% of its filled states, over all its element's atoms, and its marks are the means around their 10% and 90% points. Its count includes its share of the bonds, so a formally empty shell has one too.", "Energies are from the Fermi level, and states are counted down to −12 eV, or −17 for Bi 6s and Bi 6p. A shell may have gaps between its marks, so its centre is a mean and needn't be a level. Weight in a distant band can pull a mark far out, and the centre too.", "Densities of states are of both spins, and are converged to about 5%, except beside narrow peaks and in dips. Those at the Fermi level are averaged over about 0.1 eV, so beside a steep edge they take in its tail.", "The rest of the states lies in shells that aren't named, such as most elements' outer s, or in no orbital, as between the atoms. Most metals' empty p shells aren't projected on, so their neighbours' counts and shares take in part of that weight.", "The empty d shell of Ca is projected on for the shares, and not for the counts.", "The d shell of Ca is wide enough to take in part of the neighbours' states, so its weight at the Fermi level can be too high.", "These states are calculated without spin–orbit coupling, which would split Bi 6p."], "structure": {"cell": {"a": 7.487, "b": 4.769, "c": 8.126}, "sites": [["Ca", "4c", 0.0069, 0.25, 0.2058], ["Pd", "4c", 0.3097, 0.25, 0.921], ["Bi", "4c", 0.1987, 0.25, 0.5932]], "relaxed_in": "r²SCAN", "starting_structure": "a calculated one from the Materials Project"}, "values": {"filled_shells": {"Pd 4d": {"electrons_per_atom": 9.5, "centre_eV": -2.87, "lower_mark_eV": -4.0, "upper_mark_eV": -1.6}, "Bi 6s": {"electrons_per_atom": 1.8, "centre_eV": -11.25, "lower_mark_eV": -11.7, "upper_mark_eV": -7.2}, "Bi 6p": {"electrons_per_atom": 4.1, "centre_eV": -2.76, "lower_mark_eV": -4.6, "upper_mark_eV": -0.5}}, "states_at_the_fermi_level_per_eV_per_atom": 0.49, "mean_states_per_eV_per_atom_in_ranges_from_the_fermi_level": {"−1.5 to 0 eV": 0.59, "−0.3 to 0 eV": 0.47, "0 to 0.3 eV": 0.41, "0 to 1.5 eV": 0.23}, "shares_at_the_fermi_level_percent": {"Bi 6p": 45, "Pd 4d": 24, "Ca 3d": 22, "Bi 6s": 2, "the rest": 7}, "states_at_the_fermi_level_per_eV_per_atom_of_its_element": {"Ca 3d": 0.33, "Pd 4d": 0.35, "Bi 6s": 0.031, "Bi 6p": 0.65}}, "ground_state": {"method": "r²SCAN", "program": "our DFT code", "energy_above_hull_meV_per_atom": 0, "magnetic_order": "none"}, "notes_on_the_results": {"notes": ["Within 1.5 eV of the Fermi level the density of states, per eV and atom and averaged over about 0.1 eV, is highest (0.78) at −1.25 eV. Within 1.5 eV of the Fermi level it is lowest (0.054) at +1.30 eV."]}, "run_times": {"this_property": ["Our DFT code, r²SCAN single point with density of states, 2 runs (12 atoms, 200 k-points, 1,008-point k-mesh for the density of states): 39 to 41 s each on 16 vCPUs (AMD EPYC).", "Of these, the runs added for the analysis of the shells (methods run: r²SCAN) used 11 vCPU-minutes.", "Of these, the runs added for the analysis of the Fermi level (methods run: r²SCAN) used 10 vCPU-minutes.", "A calculation may also rest on runs that weren't added for it."]}}